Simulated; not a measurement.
{"formula": "NbW2", "space_group": "I4/mmm", "property": "electric field gradients and quadrupole couplings", "method": {"name": "r²SCAN", "program": "dft", "known_error": "In our tests on 74 crystals, 83 quadrupole couplings of various elements lay typically 10% from the measured ones, and within 25% four times in five, though small ones can be far off."}, "notes": ["The gradients are for atoms at rest. Vzz is the tensor's principal value of largest size. A coupling is the size of eQVzz/h, for the isotope's tabulated quadrupole moment Q (Stone, IAEA, INDC(NDS)-0833, 2021).", "Spin–orbit coupling is left out, which can move the gradients at and beside W. In our tests it moved some heavy elements' by next to nothing, and Bi's in Bi₂Se₃ by over half.", "We haven't compared a gradient at W with measurement, so the known error doesn't cover it."], "caution": "Some of these results are doubtful; see the notes after them.", "structure": {"cell": {"a": 3.202, "c": 9.661}, "sites": [["Nb", "2a", 0, 0, 0], ["W", "4e", 0, 0, 0.3296]], "relaxed_in": "r²SCAN", "starting_structure": "a calculated one from the Alexandria database"}, "values": {"sites": {"Nb": {"Vzz_1e21_V_per_m2": 0.92, "asymmetry": 0.0, "Vzz_axis": "along c", "isotope": "93Nb", "quadrupole_coupling_size_MHz": 7.09, "highest_NQR_line_MHz": 1.18}, "W": {"Vzz_1e21_V_per_m2": -0.47, "asymmetry": 0.0}}}, "ground_state": {"method": "r²SCAN", "program": "dft", "energy_above_hull_meV_per_atom": 1, "magnetic_order": "none"}, "notes_on_the_results": {"notes": ["By Löwdin's projections, Nb's d orbitals hold 4.36 electrons, and dxy + dx²−y² − (dxz + dyz)/2 − dz² is +0.04, with z along the axis of Vzz. These counts move charge from anions to cations, so they compare only between sites with like neighbours, and to about 0.03 electron. A positive imbalance makes Vzz more positive, but uneven p orbitals, which aren't counted, often outweigh it.", "At W, a coarser mesh of k-points may change the gradient by up to a quarter, or by 0.04 × 10²¹ V/m² where it is small."]}, "run_times": {"this_property": ["r²SCAN single point with electric field gradients (3 atoms, 21,600 k-points): 8 s on 16 vCPUs (AMD EPYC).", "r²SCAN single point with electric field gradients (3 atoms, 7,776 k-points): 12 s on 4 vCPUs (AMD EPYC).", "r²SCAN single point (3 atoms, 4,608 k-points): 10 s on 4 vCPUs (AMD EPYC).", "Together these used 3.6 vCPU-minutes."]}}